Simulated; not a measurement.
{"what": "Modifying a surface, as before an etch: added Cl, on bare TiN(100)", "coverage": "2 Cl atoms in the cell, which is 2.8 per nm², or 1/4 for each (1×1) cell of the unreconstructed face", "series": "The coverage changes, through 1, 2, 4, 6, 8 and 12 in the cell.", "method": "Plane-wave PAW DFT in our DFT code, with a smooth cutoff centred on 570 eV, a shifted 4×4 mesh, a dipole correction, and Gaussian smearing of 0.2 eV, extrapolated to zero. Slabs and gases were relaxed in r²SCAN+rVV10. RPBE and rev-vdW-DF2 are single points on the r²SCAN+rVV10 structures and lattice, and of those only rev-vdW-DF2 has dispersion. The cell keeps the untreated lattice, so a modified layer can be strained. Energies have no zero-point, thermal or spin–orbit terms, and none is a barrier. Each slab's energy had a search for lower electronic states, spin-polarised ones included. Each gas is the lowest of a few shapes, in each functional's own lowest spin, which needn't be the measured ground state.", "starting_surface": "Ti₃₂N₃₂, over 71.4 Å². The slab was cut from the bulk crystal, with 4 atomic layers. The lowest 2 are held at the bulk's places.", "search": "Basin hopping with short anneals, on the learned potentials PET-MAD-XS and PET-MAD-S (1.6), which have no spin, tried 6,198 structures, with the added atoms on the surface, in its bonds and beneath it. The lowest structures with other added elements were also tried here, first on a learned potential. The surface's own atoms could move, but none was added or lost. A structure didn't count if a molecule had come off, if two like added atoms had bonded, if one lay among the held atoms, or if it stood over 6 Å above the starting top. DFT calculated 4 of them and relaxed 3, with PET-MAD-S choosing the optimiser's steps. DFT ranked them without spin, apart from the few that had a search for lower states. The lowest in this cell needn't be the real surface's form, nor one that it can reach.", "known_errors": "This surface's values haven't been checked against measurements. On elemental metals, r²SCAN+rVV10 overbound 14 measured adatoms by a mean 12% of their bonds (0.41 eV), and RPBE erred by 5%. Against nine measured enthalpies of reactions among main-group gases, the bare electronic energies were off by a mean 2% (0.16 eV) in r²SCAN+rVV10, 8% in RPBE, 5% in rev-vdW-DF2 and 2% in HSE06. Against four of tungsten's fluorides, which also lack spin–orbit coupling, r²SCAN+rVV10 overbound by a mean 7% (0.9 eV). Removal energies haven't been checked against measurements, and aren't etch rates. They can jump by several eV between coverages, with how well the hole heals. Of about 1,600 whose remaining atoms another calculation also reached, a fifth were over 10% lower with the rest in its lowest known form. RPBE's removal energies can be far below the others'. In one test each on Si, TiN and HfO₂, relaxing the slabs in RPBE at its own volume raised them by 1, 5 and 19% (up to 0.65 eV), which closed under a fifth of that difference. A second search, twice as hard and from another seed, ended over 0.05 eV a cell above or below the first in 3 of 78 plain overlayers, and in 33 of 76 rebuilt layers. Those 33 differed by a median 3% of the mean reaction energy (0.04 eV), and four by over 10%. On the same structures and one k-point, VASP differed from our DFT code by a mean 0.7% in both 173 reaction energies (0.01 eV) and 100 removal energies (0.03 eV). We relaxed six structures on this face again in r²SCAN+rVV10, on a slab with two more free layers. That raised their mean reaction energies by 1 to 5% (0.05 to 0.13 eV), and moved their changes of the work function by at most 4%.", "lowest_structure_in_r²SCAN+rVV10": "The added atoms lie on the surface, and break none of its back bonds.", "reaction_energies_eV (negative is downhill)": [{"reaction": "1/2 Cl₂(g) → Cl(surface)", "mean_from_the_starting_surface": {"r²SCAN+rVV10": -2.73, "RPBE": -2.15, "rev-vdW-DF2": -2.41}, "methods_on_its_sign": "they agree", "mean_from_1_to_2_in_the_cell": {"r²SCAN+rVV10": -2.62, "RPBE": -2.03, "rev-vdW-DF2": -2.31}}, {"reaction": "Cl(g) → Cl(surface)", "mean_from_the_starting_surface": {"r²SCAN+rVV10": -4.04, "RPBE": -3.44, "rev-vdW-DF2": -3.82}, "methods_on_its_sign": "they agree"}, {"reaction": "HCl(g) → Cl(surface) + 1/2 H₂(g)", "mean_from_the_starting_surface": {"r²SCAN+rVV10": -1.77, "RPBE": -1.24, "rev-vdW-DF2": -1.55}, "methods_on_its_sign": "they agree"}], "taking_off_an_atom": {"about": "The energy to take one atom of the surface into the gas, alone or with ligands from within 5 Å. PET-MAD-S ranked up to 12 unlike atoms that have enough within that reach, mostly with only their own and the nearest others, and DFT relaxed what the easiest of those left behind. That had no further search, so each value is an upper bound on its reaction's energy in this cell. A lone atom was taken from a modified site. Bonds and moves are net changes, since a like atom can drop into the hole. Only these products were tried.", "from_this_surface": [{"leaves_as": "TiCl(g)", "its_unpaired_electrons_in_r²SCAN+rVV10": 3, "energy_eV": {"r²SCAN+rVV10": 7.67, "RPBE": 6.72, "rev-vdW-DF2": 8.03}, "methods_on_the_sign": "they agree", "bonds_cut": {"Ti–N": 5}, "its_ligands": "It had 1 of its 1 ligand already.", "atoms_tried": 2, "largest_move_of_the_rest_Å": 0.1}], "from_the_starting_surface": [{"leaves_as": "Ti(g)", "its_unpaired_electrons_in_r²SCAN+rVV10": 4, "energy_eV": {"r²SCAN+rVV10": 8.52, "RPBE": 8.07, "rev-vdW-DF2": 9.17}, "methods_on_the_sign": "they agree", "bonds_cut": {"Ti–N": 5}, "atoms_tried": 1, "largest_move_of_the_rest_Å": 0.13}]}, "the_modified_layer": {"about": "All in r²SCAN+rVV10, as means over each group. For the surface's own atoms, two numbers are the values before and after the modification. Bonds are judged by distance. A back bond joins two of the starting surface's atoms, other than H and terminal groups, and counts as broken once it's 25% longer or another atom has gone into it. ICOHP (more negative for a stronger covalent bond, and not a bond energy) and the bond order ICOBI come from our DFT code's own, still provisional projection, and compare only between bonds of the same elements. Bader's charges are left out where their basins are in doubt. Löwdin's depend on the projection, and show only trends.", "added_atoms": [{"atoms": "2 Cl, bonded to 1 Ti", "height_over_those_Å": 2.3, "Bader_charge_e": -0.65, "Löwdin_charge_e": -0.4, "Cl–Ti": {"length_Å": 2.296, "ICOHP_eV": -4.26, "ICOBI": 0.8}}], "lowest_and_highest_added_atom_over_the_starting_top_Å": [2.4, 2.4], "mean_distance_to_the_nearest_like_added_atom_Å": {"Cl": 5.97}, "the_surface's_atoms": [{"atoms": "2 Ti, bonded to 1 Cl of the added atoms", "rise_Å": 0.26, "Bader_charge_e": [1.84, 1.97], "change_of_Löwdin_charge_e": 0.06, "back_bonds_an_atom": {"before": 5.0, "kept": 5.0}, "kept_back_bonds": {"to": "N", "length_Å": [2.092, 2.152], "ICOHP_eV": [-3.52, -3.03], "ICOBI": [0.578, 0.482]}}], "broken_back_bonds_in_the_cell": 0}, "levels_eV": {"work_function_before_and_after": {"r²SCAN+rVV10": [2.8, 5.19], "RPBE": [2.63, 5.02], "rev-vdW-DF2": [3.19, 5.38]}, "its_change": {"r²SCAN+rVV10": 2.39, "RPBE": 2.39, "rev-vdW-DF2": 2.19}}, "other_structures": {"others_that_r²SCAN+rVV10_relaxed_to_within_0.01_to_0.2_eV_a_cell": 2}, "structure": {"about": "Relaxed in r²SCAN+rVV10, in Cartesian Å, and without its 32 deepest atoms.", "cell": [[8.449, 0.0, 0.0], [0.0, 8.449, 0.0], [0.0, 0.0, 26.0]], "added": ["Cl 4.22 4.22 10.78", "Cl 0.00 0.00 10.78"], "others": ["Ti 8.45 8.45 8.49", "Ti 4.22 4.22 8.49", "N 2.10 4.22 8.33", "N 4.22 2.10 8.33", "N 6.32 0.00 8.33", "N 0.00 6.32 8.33", "N 4.22 6.35 8.33", "N 2.13 0.00 8.33", "N 8.45 2.13 8.33", "N 6.35 4.22 8.33", "Ti 2.11 2.11 8.24", "Ti 6.34 6.34 8.24", "Ti 2.11 6.34 8.24", "Ti 6.34 2.11 8.24", "Ti 0.00 4.22 8.22", "Ti 4.23 0.00 8.22", "N 0.00 0.00 6.27", "N 4.22 4.22 6.27", "N 0.00 4.22 6.25", "N 4.22 0.00 6.25", "N 2.11 6.34 6.24", "N 2.11 2.11 6.24", "N 6.34 2.11 6.24", "N 6.34 6.34 6.24", "Ti 6.31 4.22 6.21", "Ti 2.08 0.00 6.21", "Ti 4.22 6.31 6.21", "Ti 0.00 6.37 6.21", "Ti 6.37 0.00 6.21", "Ti 0.00 2.08 6.21", "Ti 4.22 2.14 6.21", "Ti 2.14 4.22 6.21"]}, "run_times": ["r²SCAN+rVV10 relaxation of the starting surface in our DFT code, with other functionals' single points (64 atoms): 906 s on 16 vCPUs (AMD EPYC).", "r²SCAN+rVV10 relaxations of a gas in our DFT code, with other functionals' single points, 6 runs (1 to 2 atoms): 29 to 2,824 s each on 8 vCPUs (AMD EPYC).", "relaxations with the treatment undone, on the learned potential PET-MAD-S (1.6): 18 s on 32 vCPUs (AMD EPYC).", "r²SCAN+rVV10 relaxations of the surfaces that products leave behind, in our DFT code, with other functionals' single points, 2 runs (63 to 64 atoms): 399 to 616 s each on 32 vCPUs (AMD EPYC).", "basin hopping on the learned potentials PET-MAD-XS and PET-MAD-S (1.6), 2 runs (66 atoms): 679 to 699 s each on 16 vCPUs (AMD EPYC).", "r²SCAN+rVV10 relaxations of a coverage's candidates in our DFT code, with other functionals' single points (66 atoms): 808 s on 32 vCPUs (AMD EPYC).", "relaxations with a learned potential, and not DFT (66 atoms): 1 s on one shared H100.", "a look for atoms to remove, on the learned potential PET-MAD-S (1.6): 19 s on 32 vCPUs (AMD EPYC 9755)."]}